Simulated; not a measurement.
{"formula": "La23Mg4Rh7", "space_group": "P6_3mc", "property": "Bader charges", "method": {"name": "r²SCAN, with Bader's analysis of the density", "program": "our DFT code", "known_error": "In our tests on over 100 crystals, our DFT code's and VASP's mean charges of an element differed by 0.01 e in the median, and by about 0.3 e at most, in perchlorates, where our DFT code's match a calculation with all the electrons."}, "notes": ["Sites are numbered by element in the order of the structure's list, and are given only where an element's atoms differ by 0.05 e or more.", "A Bader charge is not an oxidation state: in a salt it's usually smaller, and in an alloy it also counts how the atoms share the space.", "Our own script averages the atoms' charges, and gives any maximum of the density on a bond between two like atoms of a non-metal or metalloid to those atoms.", "Electrons between the atoms, as in an electride, count as an atom's unless the density has a maximum there."], "caution": "The crystal's structure or ground state is in some doubt; see the notes after the results.", "values": {"mean_charges_e": {"La": 0.71, "Mg": -0.66, "Rh": -1.95}, "charges_of_unlike_sites_e": {"La1": 0.94, "La2": 0.85, "La3": 0.81, "La4": 0.96, "La5": 0.76, "La6": 0.88, "La7": 0.16, "La8": 0.49, "La9": 0.81}, "mean_basin_volumes_Å3": {"La": 30.7, "Mg": 30.9, "Rh": 30.6}, "electrons_outside_the_atoms_per_formula_unit": 0.07}, "structure": {"cell": {"a": 10.206, "c": 23.153}, "sites": [["La", "2a", 0, 0, 0], ["La", "2b", "1/3", "2/3", 0.1488], ["La", "6c", 0.1275, 0.8725, 0.1333], ["La", "6c", 0.2059, 0.7941, 0.2829], ["La", "6c", 0.2081, 0.7919, 0.45], ["La", "6c", 0.2073, 0.7927, 0.7209], ["La", "6c", 0.2092, 0.7908, 0.991], ["La", "6c", 0.4596, 0.5404, 0.8567], ["La", "6c", 0.4597, 0.5403, 0.5873], ["Mg", "2a", 0, 0, 0.2513], ["Mg", "6c", 0.1038, 0.8962, 0.8635], ["Rh", "2b", "1/3", "2/3", 0.3678], ["Rh", "6c", 0.1437, 0.8563, 0.5625], ["Rh", "6c", 0.4808, 0.5192, 0.2142]], "relaxed_in": "r²SCAN", "starting_structure": "a calculated one from the Materials Project"}, "ground_state": {"method": "r²SCAN", "program": "our DFT code", "energy_above_hull_meV_per_atom": 0, "magnetic_order": "ferromagnetic", "kind_of_order_is_decided_in_this_method": false}, "notes_on_the_results": {"notes": ["The density has maxima away from the nuclei, whose 0.07 electrons per formula unit belong to no atom.", "The remaining notes are on the crystal's structure and ground state.", "The magnetic order is undecided, since the lowest states are too close to rank with confidence. DFT often gives a metal weak moments that the real one lacks, so this one's may not be real."]}, "run_times": {"this_property": ["Our DFT code, r²SCAN single point with Bader charges (68 atoms, 75 k-points, spin-polarised): 30 min on 16 vCPUs (AMD EPYC)."]}}